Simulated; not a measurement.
{"material": "amorphous Ga₀.₉Y₀.₁O₀.₉₁N₀.₃₉ on monolayer WSe₂", "family": "amorphous insulators on monolayer channels", "design": {"channel": "WSe2", "host": "Ga", "guest": "Y", "share": 0.1, "nitrogen": 0.3}, "what": "one periodic stack of amorphous Ga₀.₉Y₀.₁O₀.₉₁N₀.₃₉ and monolayer WSe₂, with two interfaces", "formula": "Ga58W12Y6H8N26O61Se24", "method": "A stack is periodic, with one perfect trigonal prismatic sheet of 12 formula units between the two faces of a film of the insulator. The film was melted and quenched alone by the learned potential PET-MAD, with every mass set to 25 u, and four hydrogens on each face, which extra anions balance (two H₂O in an oxide). Restraints kept it within 21 Å, the anions apart, and each hydrogen on an anion near its face. That potential, with D3's dispersion, laid the sheet on the film and set the stack's height. Then r²SCAN+rVV10 relaxed its atoms for up to about eight steps at Γ, and r²SCAN at one other k-point lined up the sheet and the film's middle by the potentials at their atoms. The insulator's edges are medians over 6 cells of the glass alone, which PET-MAD quenched and r²SCAN relaxed. They are from PBE0 with 1/ε∞ of exact exchange, in one snapshot of PET-MAD's zero-point and 300 K vibrations. The sheet is cut from the 2H crystal, as r²SCAN+rVV10 relaxes that. Its edges are the free sheet's in HSE06, each moved as spin–orbit coupling moves r²SCAN's. The code is our DFT code, but for the crystal, the spin–orbit shifts and the glass's ε∞, which are VASP's.", "check_against_measurements": {"summary": "This method failed its check, against 20 barriers for holes by photoemission on MoS₂ and WS₂ of one or more layers. A change of insulator was 1.31 eV off (root mean square), where 0.5 was allowed and predicting no change gives 1.28. The values were 1.0 eV off, and the worst, one each of TiO₂ and ZnO, 2.5 eV. Three changes of channel on silica were 0.95 eV off, against 0.57. Six conduction edges by internal photoemission were from 0.4 eV too low to 1.4 eV too high. These figures are from before hydrogen was tethered to the anions in the melt. The channel's gap, which the barrier for electrons subtracts, is unchecked, as are the density, the permittivity and the bonds.", "properties": {}}, "caveats": ["The barriers rest on the dipoles of the film's faces, which the potential and the assumed amount of hydrogen set, and the standard errors leave that out. The potential feels no long-range field, and nothing keeps a film unpolarised. So a stack's barriers are for the film's middle, between faces whose own can differ by 2 eV. An insulator that is grown on a sheet may meet it quite differently, and its screening of the sheet's gap isn't included.", "A stack has a gap if r²SCAN gives it over 0.3 eV at its one k-point. The others are averaged in, and the mean is unsound if they are the majority.", "By our own rule, a cell is partly crystallised if its cations' strongest Bragg peak is over half a perfect crystal's. Glassy ones have 0.15 to 0.4 of it, and some lie between.", "The hybrid's gaps of these glasses can miss those of real films by about 2 eV either way. Silica's is 9.9 eV against a measured 8.9 (Afanas'ev and Stesmans, 2000).", "The quick quench leaves defects in some films, such as molecules of water, or silicon with under four anions."], "this_stack": {"electron_barrier_ev": -0.127, "hole_barrier_ev": 1.88, "r2scan_gap_at_one_k_point_ev": 1.316}, "mean_of_all_stacks": {"electron_barrier_ev": -0.266, "hole_barrier_ev": 2.03, "percent_with_a_gap": 93.75}, "partly_crystallised": false, "strongest_bragg_peak_of_the_cations": 0.219, "closest_pair_across_without_hydrogen": {"atoms": "Se–O", "angstrom": 3.06}, "hydrogens_on_no_anion": 0, "oxygens_with_two_or_more_hydrogens": 0, "quench_ps": 15.9, "structure_from_learned_potential": {"lattice_angstrom": [[11.424, 0.0, 0.0], [-5.712, 9.894, 0.0], [0.0, 0.0, 26.784]], "sites_fractional": [["W", 0.1641, 0.6295, 0.0654], ["Se", 0.8296, 0.2986, 0.0025], ["Se", 0.8274, 0.2949, 0.127], ["W", 0.3285, 0.9641, 0.0637], ["Se", 0.9962, 0.6287, 0.0054], ["Se", 0.9962, 0.6306, 0.1274], ["W", 0.1621, 0.1309, 0.0644], ["Se", 0.8302, 0.7974, 0.0028], ["Se", 0.8287, 0.7983, 0.1272], ["W", 0.3296, 0.4646, 0.0644], ["Se", 0.9955, 0.1308, 0.0023], ["Se", 0.9954, 0.1305, 0.1267], ["W", 0.4968, 0.7974, 0.0639], ["Se", 0.1622, 0.4638, 0.0026], ["Se", 0.1626, 0.4618, 0.127], ["W", 0.4958, 0.2983, 0.064], ["Se", 0.1608, 0.9628, 0.0027], ["Se", 0.164, 0.9657, 0.1269], ["W", 0.6625, 0.6314, 0.0648], ["Se", 0.3288, 0.2976, 0.0021], ["Se", 0.3294, 0.2978, 0.1263], ["W", 0.8288, 0.9641, 0.0645], ["Se", 0.4966, 0.6304, 0.0019], ["Se", 0.4955, 0.6314, 0.1267], ["W", 0.6624, 0.1308, 0.0639], ["Se", 0.3283, 0.796, 0.0022], ["Se", 0.3315, 0.7995, 0.1256], ["W", 0.8278, 0.4621, 0.0658], ["Se", 0.4956, 0.1313, 0.0017], ["Se", 0.4942, 0.1302, 0.1249], ["W", 0.9959, 0.7983, 0.0656], ["Se", 0.6646, 0.4656, 0.0026], ["Se", 0.6607, 0.4635, 0.127], ["W", 0.9951, 0.297, 0.0648], ["Se", 0.6632, 0.9643, 0.0017], ["Se", 0.662, 0.9646, 0.1262], ["N", 0.6243, 0.6269, 0.5334], ["Ga", 0.7944, 0.3436, 0.5659], ["Ga", 0.1075, 0.8645, 0.8662], ["O", 0.3608, 0.7549, 0.484], ["N", 0.2187, 0.5126, 0.6589], ["Ga", 0.4519, 0.3342, 0.3162], ["O", 0.8848, 0.2913, 0.8029], ["O", 0.1137, 0.587, 0.4267], ["Ga", 0.5842, 0.9357, 0.319], ["Ga", 0.8339, 0.7514, 0.416], ["O", 0.3604, 0.8658, 0.6648], ["Ga", 0.0635, 0.3828, 0.8278], ["O", 0.5712, 0.4719, 0.7014], ["O", 0.8945, 0.6662, 0.6853], ["O", 0.8222, 0.1414, 0.346], ["O", 0.181, 0.8983, 0.7372], ["N", 0.8634, 0.9352, 0.414], ["Ga", 0.79, 0.1629, 0.4834], ["Ga", 0.6237, 0.7419, 0.5824], ["N", 0.7688, 0.1771, 0.5547], ["O", 0.0686, 0.5566, 0.5213], ["O", 0.1464, 0.8315, 0.3853], ["N", 0.4305, 0.6912, 0.8512], ["Y", 0.1424, 0.4284, 0.4674], ["Ga", 0.4328, 0.2959, 0.6645], ["Y", 0.9984, 0.672, 0.751], ["Ga", 0.7429, 0.4733, 0.3605], ["N", 0.1677, 0.8522, 0.4907], ["Ga", 0.5632, 0.0771, 0.3971], ["Ga", 0.8906, 0.7791, 0.635], ["O", 0.9437, 0.7714, 0.8136], ["Ga", 0.3799, 0.6015, 0.3141], ["O", 0.1074, 0.2297, 0.6027], ["O", 0.1203, 0.6528, 0.3144], ["O", 0.3919, 0.0015, 0.4338], ["N", 0.5545, 0.904, 0.3901], ["O", 0.766, 0.4812, 0.7643], ["Ga", 0.3416, 0.266, 0.4438], ["Ga", 0.5657, 0.1491, 0.7493], ["Ga", 0.1477, 0.0967, 0.6247], ["Ga", 0.2505, 0.4054, 0.6066], ["Ga", 0.6027, 0.8737, 0.7385], ["Ga", 0.8523, 0.2171, 0.7383], ["O", 0.3636, 0.6011, 0.3833], ["O", 0.3958, 0.3827, 0.6143], ["Ga", 0.4368, 0.1783, 0.5611], ["O", 0.2434, 0.1674, 0.684], ["N", 0.96, 0.9693, 0.6339], ["N", 0.3468, 0.1848, 0.2749], ["O", 0.7064, 0.9271, 0.5897], ["Ga", 0.6731, 0.8808, 0.4293], ["O", 0.8927, 0.0151, 0.8305], ["Y", 0.7578, 0.2477, 0.2852], ["Ga", 0.2519, 0.7918, 0.2702], ["O", 0.1418, 0.293, 0.8589], ["O", 0.5279, 0.5798, 0.304], ["O", 0.8906, 0.6818, 0.4658], ["O", 0.6294, 0.3872, 0.3074], ["O", 0.217, 0.4495, 0.2976], ["Ga", 0.0291, 0.747, 0.3331], ["N", 0.7113, 0.226, 0.4351], ["O", 0.1351, 0.878, 0.2835], ["Ga", 0.5608, 0.3845, 0.7705], ["N", 0.4624, 0.2906, 0.5025], ["Ga", 0.4576, 0.1108, 0.2726], ["O", 0.6579, 0.0121, 0.2547], ["Ga", 0.0666, 0.1043, 0.8497], ["O", 0.1006, 0.5505, 0.8443], ["O", 0.8562, 0.4047, 0.3497], ["O", 0.0673, 0.336, 0.3906], ["Ga", 0.2651, 0.698, 0.8324], ["Ga", 0.6456, 0.3471, 0.4694], ["Ga", 0.8204, 0.6379, 0.8653], ["O", 0.4689, 0.2282, 0.7271], ["N", 0.4681, 0.4505, 0.8063], ["O", 0.9423, 0.3749, 0.248], ["N", 0.066, 0.1178, 0.3203], ["Ga", 0.2034, 0.9665, 0.4319], ["O", 0.9743, 0.2366, 0.6895], ["O", 0.2182, 0.7242, 0.5904], ["Ga", 0.0188, 0.4063, 0.6575], ["N", 0.9459, 0.7278, 0.5742], ["Ga", 0.3234, 0.871, 0.7315], ["O", 0.0078, 0.4862, 0.7207], ["O", 0.7656, 0.0264, 0.7235], ["Y", 0.7492, 0.4371, 0.6775], ["Ga", 0.1715, 0.2974, 0.3468], ["O", 0.3761, 0.9446, 0.2332], ["Ga", 0.1924, 0.5275, 0.7282], ["Ga", 0.0524, 0.6659, 0.4703], ["O", 0.205, 0.1561, 0.7959], ["O", 0.9776, 0.725, 0.907], ["Ga", 0.1744, 0.0599, 0.2932], ["O", 0.8094, 0.4758, 0.8706], ["N", 0.2382, 0.0289, 0.5853], ["N", 0.6697, 0.7584, 0.7653], ["O", 0.5424, 0.2596, 0.6213], ["Y", 0.3083, 0.7544, 0.3962], ["O", 0.3676, 0.4423, 0.4603], ["O", 0.2001, 0.6411, 0.2265], ["O", 0.6321, 0.4418, 0.4152], ["O", 0.3948, 0.7721, 0.3032], ["Ga", 0.8905, 0.0221, 0.3464], ["N", 0.3591, 0.3481, 0.3712], ["Ga", 0.854, 0.8712, 0.7918], ["Ga", 0.6933, 0.7055, 0.3286], ["N", 0.1776, 0.1106, 0.4365], ["O", 0.2486, 0.6967, 0.7584], ["Ga", 0.6166, 0.0001, 0.5561], ["Ga", 0.7842, 0.6163, 0.5287], ["Ga", 0.358, 0.9135, 0.4967], ["Ga", 0.0807, 0.8984, 0.5404], ["Ga", 0.3105, 0.9149, 0.6042], ["Ga", 0.5619, 0.635, 0.8209], ["N", 0.2821, 0.4797, 0.5424], ["N", 0.9735, 0.2075, 0.4836], ["Ga", 0.469, 0.5245, 0.4028], ["Ga", 0.6098, 0.6507, 0.7018], ["N", 0.255, 0.8499, 0.8476], ["O", 0.4875, 0.723, 0.6975], ["O", 0.6399, 0.6898, 0.4039], ["O", 0.5014, 0.9631, 0.7559], ["Ga", 0.3047, 0.6538, 0.5421], ["Ga", 0.9148, 0.0386, 0.6886], ["Y", 0.9164, 0.0896, 0.5643], ["Ga", 0.0248, 0.6129, 0.5805], ["O", 0.9789, 0.9718, 0.5192], ["Ga", 0.7769, 0.3728, 0.8171], ["N", 0.9113, 0.4498, 0.6186], ["O", 0.9794, 0.9704, 0.7387], ["O", 0.7385, 0.8774, 0.3131], ["Ga", 0.0909, 0.4981, 0.276], ["O", 0.7207, 0.2442, 0.712], ["O", 0.6766, 0.9668, 0.4901], ["Ga", 0.005, 0.07, 0.4576], ["N", 0.5446, 0.0855, 0.3267], ["Ga", 0.2854, 0.3404, 0.8073], ["Ga", 0.1697, 0.0553, 0.7389], ["Ga", 0.8827, 0.2882, 0.3895], ["O", 0.7002, 0.7114, 0.6419], ["O", 0.6022, 0.2178, 0.2268], ["O", 0.5975, 0.2438, 0.8085], ["Ga", 0.4507, 0.4674, 0.5264], ["N", 0.4532, 0.0054, 0.5551], ["Ga", 0.3575, 0.7011, 0.6471], ["N", 0.7633, 0.4437, 0.5218], ["O", 0.1201, 0.0153, 0.8897], ["O", 0.696, 0.6878, 0.8673], ["O", 0.4533, 0.7333, 0.5892], ["O", 0.1878, 0.4127, 0.7751], ["N", 0.8414, 0.6748, 0.35], ["H", 0.4544, 0.936, 0.2247], ["H", 0.5962, 0.2974, 0.2201], ["H", 0.7117, 0.9748, 0.2426], ["H", 0.1484, 0.6318, 0.1966], ["H", 0.4016, 0.6335, 0.8829], ["H", 0.997, 0.6527, 0.9128], ["H", 0.341, 0.9407, 0.8505], ["H", 0.4955, 0.7855, 0.8648]]}, "structure_after_r2scan": {"lattice_angstrom": [[11.424, 0.0, 0.0], [-5.712, 9.894, 0.0], [0.0, 0.0, 26.784]], "sites_fractional": [["W", 0.1718, 0.5729, 0.0573], ["Se", 0.8379, 0.2404, 0.9944], ["Se", 0.8363, 0.2385, 0.1199], ["W", 0.3378, 0.9068, 0.0567], ["Se", 0.0039, 0.5714, 0.9958], ["Se", 0.0039, 0.5731, 0.1193], ["W", 0.1711, 0.0735, 0.0569], ["Se", 0.8379, 0.7399, 0.9945], ["Se", 0.8374, 0.7402, 0.1191], ["W", 0.3371, 0.406, 0.0569], ["Se", 0.0048, 0.0744, 0.9945], ["Se", 0.0039, 0.073, 0.1193], ["W", 0.5048, 0.74, 0.0563], ["Se", 0.1705, 0.4065, 0.9947], ["Se", 0.1711, 0.4062, 0.1198], ["W", 0.5038, 0.2399, 0.0568], ["Se", 0.1712, 0.9071, 0.9949], ["Se", 0.1715, 0.9068, 0.1194], ["W", 0.6709, 0.5732, 0.0567], ["Se", 0.337, 0.2395, 0.9943], ["Se", 0.3376, 0.2398, 0.1195], ["W", 0.8375, 0.9068, 0.0565], ["Se", 0.5038, 0.5723, 0.9942], ["Se", 0.5042, 0.5735, 0.1189], ["W", 0.671, 0.0733, 0.0565], ["Se", 0.3368, 0.7394, 0.9942], ["Se", 0.3399, 0.7414, 0.1188], ["W", 0.8363, 0.4049, 0.0574], ["Se", 0.5041, 0.0736, 0.9942], ["Se", 0.5043, 0.0729, 0.1189], ["W", 0.0046, 0.7404, 0.0569], ["Se", 0.671, 0.4061, 0.9945], ["Se", 0.67, 0.4067, 0.1193], ["W", 0.0038, 0.2402, 0.0572], ["Se", 0.6713, 0.9069, 0.9939], ["Se", 0.6708, 0.9065, 0.1189], ["N", 0.6218, 0.6426, 0.5346], ["Ga", 0.8008, 0.3623, 0.5655], ["Ga", 0.1241, 0.8784, 0.8616], ["O", 0.3573, 0.7699, 0.4862], ["N", 0.2189, 0.5266, 0.6607], ["Ga", 0.4446, 0.3416, 0.3185], ["O", 0.8911, 0.3094, 0.8052], ["O", 0.1098, 0.602, 0.4289], ["Ga", 0.5758, 0.949, 0.3204], ["Ga", 0.8301, 0.768, 0.4176], ["O", 0.3527, 0.8776, 0.67], ["Ga", 0.0689, 0.396, 0.8317], ["O", 0.5644, 0.4851, 0.7042], ["O", 0.8805, 0.6711, 0.6839], ["O", 0.8142, 0.156, 0.3465], ["O", 0.1735, 0.9026, 0.7376], ["N", 0.8578, 0.9506, 0.4162], ["Ga", 0.7873, 0.1761, 0.4847], ["Ga", 0.6178, 0.7565, 0.5834], ["N", 0.7664, 0.1923, 0.556], ["O", 0.0696, 0.574, 0.5244], ["O", 0.1426, 0.8462, 0.3871], ["N", 0.4418, 0.705, 0.8559], ["Y", 0.1409, 0.4429, 0.4678], ["Ga", 0.4257, 0.3068, 0.6681], ["Y", 0.9878, 0.6808, 0.7476], ["Ga", 0.7369, 0.4885, 0.3619], ["N", 0.1658, 0.8677, 0.493], ["Ga", 0.5582, 0.0917, 0.3985], ["Ga", 0.8842, 0.7925, 0.6355], ["O", 0.9583, 0.7861, 0.8141], ["Ga", 0.3712, 0.6148, 0.3166], ["O", 0.1037, 0.2436, 0.6055], ["O", 0.1113, 0.6632, 0.3163], ["O", 0.3893, 0.0182, 0.4368], ["N", 0.5495, 0.9185, 0.3918], ["O", 0.765, 0.4948, 0.7653], ["Ga", 0.3381, 0.2807, 0.4452], ["Ga", 0.5671, 0.1624, 0.7511], ["Ga", 0.1444, 0.1113, 0.6273], ["Ga", 0.2481, 0.4194, 0.6082], ["Ga", 0.6023, 0.8874, 0.739], ["Ga", 0.8535, 0.2317, 0.7411], ["O", 0.3551, 0.6136, 0.3861], ["O", 0.3887, 0.3901, 0.6172], ["Ga", 0.434, 0.193, 0.5638], ["O", 0.2391, 0.1759, 0.6874], ["N", 0.9573, 0.983, 0.6375], ["N", 0.3378, 0.194, 0.2774], ["O", 0.7024, 0.9414, 0.5921], ["Ga", 0.6672, 0.8947, 0.4312], ["O", 0.8937, 0.0243, 0.8353], ["Y", 0.7462, 0.262, 0.2856], ["Ga", 0.2417, 0.8014, 0.2714], ["O", 0.1434, 0.3003, 0.8615], ["O", 0.5208, 0.595, 0.3084], ["O", 0.8887, 0.6986, 0.4672], ["O", 0.6228, 0.3999, 0.3089], ["O", 0.2091, 0.4622, 0.3001], ["Ga", 0.0229, 0.7585, 0.3355], ["N", 0.7086, 0.2408, 0.4366], ["O", 0.1268, 0.8887, 0.2854], ["Ga", 0.5635, 0.3998, 0.7725], ["N", 0.4588, 0.305, 0.5049], ["Ga", 0.4464, 0.1177, 0.2726], ["O", 0.6449, 0.0222, 0.2555], ["Ga", 0.0693, 0.1117, 0.8522], ["O", 0.1158, 0.5646, 0.8518], ["O", 0.8499, 0.42, 0.3505], ["O", 0.0598, 0.3472, 0.3925], ["Ga", 0.2767, 0.7106, 0.8343], ["Ga", 0.642, 0.3604, 0.471], ["Ga", 0.8414, 0.657, 0.8666], ["O", 0.4718, 0.2434, 0.7292], ["N", 0.4708, 0.4615, 0.8112], ["O", 0.9324, 0.3857, 0.2497], ["N", 0.0595, 0.1301, 0.3232], ["Ga", 0.2006, 0.981, 0.4338], ["O", 0.9764, 0.2523, 0.693], ["O", 0.2154, 0.7397, 0.5943], ["Ga", 0.019, 0.4226, 0.6605], ["N", 0.9438, 0.7435, 0.5756], ["Ga", 0.3207, 0.881, 0.739], ["O", 0.0168, 0.5069, 0.7235], ["O", 0.7658, 0.0417, 0.7269], ["Y", 0.7339, 0.4397, 0.6749], ["Ga", 0.1657, 0.3103, 0.3485], ["O", 0.3655, 0.9519, 0.2337], ["Ga", 0.1977, 0.5386, 0.7306], ["Ga", 0.0502, 0.6816, 0.4727], ["O", 0.2062, 0.1649, 0.7979], ["O", 0.0089, 0.729, 0.9027], ["Ga", 0.1663, 0.0698, 0.2965], ["O", 0.8123, 0.4884, 0.8718], ["N", 0.2362, 0.0442, 0.5882], ["N", 0.6668, 0.771, 0.7659], ["O", 0.5412, 0.2763, 0.6249], ["Y", 0.3051, 0.7708, 0.3979], ["O", 0.3647, 0.4568, 0.4616], ["O", 0.1896, 0.6499, 0.2282], ["O", 0.6258, 0.4534, 0.4168], ["O", 0.3854, 0.7846, 0.3056], ["Ga", 0.8831, 0.0375, 0.3482], ["N", 0.3536, 0.3606, 0.3731], ["Ga", 0.8467, 0.8738, 0.7989], ["Ga", 0.688, 0.7215, 0.3309], ["N", 0.1741, 0.1248, 0.4388], ["O", 0.266, 0.7064, 0.7619], ["Ga", 0.6139, 0.0159, 0.5582], ["Ga", 0.7823, 0.6329, 0.5295], ["Ga", 0.3556, 0.9286, 0.4994], ["Ga", 0.0795, 0.9145, 0.5427], ["Ga", 0.3086, 0.9306, 0.6085], ["Ga", 0.5658, 0.6479, 0.8218], ["N", 0.2806, 0.4939, 0.5441], ["N", 0.9715, 0.2224, 0.4864], ["Ga", 0.4638, 0.5391, 0.4034], ["Ga", 0.6079, 0.6649, 0.7025], ["N", 0.2761, 0.874, 0.8379], ["O", 0.4896, 0.7404, 0.6969], ["O", 0.6348, 0.7044, 0.4066], ["O", 0.5045, 0.9781, 0.7573], ["Ga", 0.2984, 0.6667, 0.5437], ["Ga", 0.9146, 0.0518, 0.6928], ["Y", 0.9125, 0.1035, 0.567], ["Ga", 0.0232, 0.6295, 0.5835], ["O", 0.9768, 0.987, 0.5219], ["Ga", 0.7788, 0.3862, 0.818], ["N", 0.9104, 0.4641, 0.6208], ["O", 0.9737, 0.9785, 0.7429], ["O", 0.7328, 0.8925, 0.3148], ["Ga", 0.081, 0.5082, 0.2779], ["O", 0.7231, 0.2599, 0.714], ["O", 0.6718, 0.981, 0.4922], ["Ga", 0.0012, 0.0843, 0.4598], ["N", 0.5327, 0.0955, 0.3282], ["Ga", 0.2871, 0.349, 0.8106], ["Ga", 0.1623, 0.0599, 0.7413], ["Ga", 0.8762, 0.3031, 0.3896], ["O", 0.6944, 0.7226, 0.642], ["O", 0.5881, 0.2249, 0.2264], ["O", 0.6006, 0.2572, 0.8101], ["Ga", 0.4491, 0.4826, 0.5269], ["N", 0.45, 0.0204, 0.5585], ["Ga", 0.3532, 0.7171, 0.6491], ["N", 0.7614, 0.4598, 0.5231], ["O", 0.1254, 0.0194, 0.8898], ["O", 0.7248, 0.7188, 0.859], ["O", 0.4481, 0.7475, 0.5907], ["O", 0.1918, 0.4245, 0.7784], ["N", 0.8354, 0.6895, 0.3523], ["H", 0.4447, 0.9441, 0.2255], ["H", 0.5785, 0.3019, 0.2183], ["H", 0.7009, 0.9874, 0.2433], ["H", 0.1394, 0.6385, 0.1977], ["H", 0.4107, 0.645, 0.8871], ["H", 0.0267, 0.654, 0.9003], ["H", 0.3598, 0.9537, 0.853], ["H", 0.5068, 0.7985, 0.8703]]}, "definitions": "The barrier for holes is the channel's valence edge less the insulator's, and that for electrons is the insulator's conduction edge less the channel's. By our own rule, the glass's valence edge passes over one filled level for every 20 anions, which in oxides usually puts it 0.2 to 0.7 eV under the highest, and with nitrogen can put it further. Its conduction edge passes over up to as many empty levels that are spread over fewer than ten atoms.", "run_times": ["r²SCAN and HSE06 on the channel in our DFT code, 2 runs (3 to 12 atoms): 24 to 45 s each on 16 vCPUs (AMD EPYC, Intel Xeon).", "melt, quench and vibrations of the glass with PET-MAD, 6 runs (122 atoms): 3,070 to 3,179 s each on 4 vCPUs (AMD EPYC).", "r²SCAN relaxation of the glass in our DFT code, 6 runs (122 atoms): 393 to 597 s each on 16 vCPUs (AMD EPYC).", "levels of the glass in our DFT code, once with HSE06 and twice with dielectric-dependent PBE0, 6 runs (122 atoms): 424 to 635 s each on 16 vCPUs (AMD EPYC).", "melt and quench of the film with PET-MAD, 16 runs (159 atoms): 1,515 to 3,329 s each on 4 vCPUs (AMD EPYC, Intel Xeon).", "relaxation of the sheet on the film with PET-MAD and D3, 16 runs (195 atoms): 482 to 819 s each on 4 vCPUs (AMD EPYC, Intel Xeon).", "r²SCAN+rVV10 relaxation of the stack in our DFT code, 16 runs (195 atoms): 88 to 171 s each on 16 vCPUs (AMD EPYC, Intel Xeon)."]}